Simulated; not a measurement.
{"formula": "CsAs4O6Br", "space_group": "P6/mmm", "property": "effective masses", "method": {"name": "r²SCAN+rVV10 without spin–orbit coupling or phonons, as the bare bands' conductivity masses, averaged over each edge's carriers at 300 K", "program": "The DFT code and BoltzTraP2 26.3.1", "known_error": "In our tests against HSE06 with spin–orbit coupling, r²SCAN's mean masses were 8% off for the electrons of 12 semiconductors and 13% off for the holes of nine, which were mostly too light."}, "notes": ["A carrier's mass is the harmonic mean over directions.", "The distance to the next band is the least at one k-point, among the states within 0.1 eV of the edge.", "Values are capped at 50 mₑ. A heavier mass is only rough, and the interpolation's noise can make it far too light.", "The remaining notes are on the crystal's structure and ground state.", "The gap in r²SCAN+rVV10 is typically 20 to 30% too narrow, by our tests."], "values": {"electron_mass_mₑ": 0.45, "electron_masses_by_direction_mₑ": {"in the ab plane": 0.35, "along c": 1.1}, "electron_density_of_states_mass_mₑ": 0.48, "effective_density_of_conduction_states_at_300_K_per_cm3": 8.3e+18, "conduction_bottom_at": "Γ", "distance_to_the_next_conduction_band_eV": 0.1, "hole_mass_mₑ": 1.2, "hole_masses_by_direction_mₑ": {"in the ab plane": 0.81, "along c": "over 50"}, "hole_density_of_states_mass_mₑ": 4.3, "effective_density_of_valence_states_at_300_K_per_cm3": 2.2e+20, "valence_top_at": "L", "distance_to_the_next_valence_band_eV": 0.56}, "structure": {"cell": {"a": 5.274, "c": 9.454}, "sites": [["Cs", "1a", 0, 0, 0], ["As", "4h", "1/3", "2/3", 0.3052], ["O", "6i", 0.5, 0, 0.2023], ["Br", "1b", 0, 0, 0.5]], "relaxed_in": "r²SCAN+rVV10", "starting_structure": "a calculated one, made by putting other elements into a structure from the Materials Project or the Crystallography Open Database and relaxing it with the learned potential PET-OMat"}, "ground_state": {"method": "r²SCAN+rVV10", "program": "dft", "energy_above_hull_meV_per_atom": 0, "magnetic_order": "none"}, "notes_on_the_results": {"notes": ["Holes, whose edge lies at L: 0.81 mₑ in the ab plane and 120 along c, with a harmonic mean of 1.20. Their density-of-states mass, with all bands and valleys, is 4.31 mₑ. At the edge's own wavevector, the next band lies 0.74 eV lower. Among the states within 0.1 eV of the edge, that vertical distance falls to about 0.56 eV."]}, "run_times": {"this_property": ["r²SCAN+rVV10 single point with band energies (12 atoms, 75 k-points, bands at 30 k-points): 9 s on 4 vCPUs (AMD EPYC).", "r²SCAN+rVV10 single point with band energies, 4 runs (12 atoms, 75 k-points): from 6 s (bands at 150 k-points) to 12 s (bands at 320 k-points) on 16 vCPUs (AMD EPYC), summing to 32 s.", "BoltzTraP2, band interpolation and Boltzmann transport (12 atoms, 4 bands, 296 irreducible k-points): 7 s on 4 vCPUs (AMD EPYC).", "Together these used 9.6 vCPU-minutes."]}}